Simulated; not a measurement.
{"formula": "SrSiO3", "space_group": "C2/c", "property": "the cohesive energy", "method": {"name": "diffusion Monte Carlo on cohesion, starting from the crystal as relaxed in r²SCAN", "program": "QMCPACK 4.4.0; Quantum ESPRESSO 7.5", "as_run": ["QMCPACK calculated the energy by diffusion Monte Carlo, with the nodes of LDA's orbitals, for the structure that r²SCAN relaxed, and moved no atom."], "by_quantity": ["cohesive energy: diffusion Monte Carlo"], "in_general": "Fixed-node diffusion Monte Carlo on LDA's orbitals with ccECP pseudopotentials, extrapolated from two supercells and two time steps, without vibrations or spin–orbit coupling. In our tests this set-up missed twelve simple crystals' measurements without zero-point energy (Goldzak et al., 2022) by 0.05 eV per atom on average and 0.12 at most. r²SCAN's average was 0.06. This set-up missed some compounds of Ti or later groups' metals by up to 0.8. Quantum ESPRESSO gives the crystal's orbitals and size corrections, and QMCPACK its energy. The free atoms are QMCPACK's on PySCF's orbitals, or PySCF's alone for H, Li, Be, Na and Mg. Our own scripts extrapolate the energies.", "caveats": ["The error is that of the walks' statistics and of the extrapolation from two supercells to an endless crystal, with an allowance for the fixed nodes and the pseudopotentials. That allowance, 0.06 eV per atom, mostly cancels between two forms of one formula. But a run scatters by about 0.02, or about its statistical error where that is larger, and such scatter doesn't cancel."]}, "notes": ["QMCPACK calculated the energy by diffusion Monte Carlo, with the nodes of LDA's orbitals, for the structure that r²SCAN relaxed, and moved no atom.", "The error is that of the walks' statistics and of the extrapolation from two supercells to an endless crystal, with an allowance for the fixed nodes and the pseudopotentials. That allowance, 0.06 eV per atom, mostly cancels between two forms of one formula. But a run scatters by about 0.02, or about its statistical error where that is larger, and such scatter doesn't cancel. The statistical error is a chosen aim, which longer walks would lower."], "values": {"cohesive_energy_by_diffusion_Monte_Carlo_in_eV_per_atom": 6.28, "correction_by_diffusion_Monte_Carlo_to_the_cohesive_energy_in_eV_per_atom": 0.01}, "structure": {"cell": {"a": 12.346, "b": 7.152, "c": 10.892, "beta": 111.61}, "sites": [["Sr", "4c", 0.25, 0.25, 0], ["Sr", "8f", 0.0869, 0.2404, 0.4991], ["Si", "4e", 0, 0.8316, 0.25], ["Si", "8f", 0.1239, 0.4579, 0.2463], ["O", "4e", 0, 0.3686, 0.25], ["O", "8f", 0.0472, 0.0654, 0.8892], ["O", "8f", 0.1067, 0.3105, 0.7482], ["O", "8f", 0.127, 0.4079, 0.105], ["O", "8f", 0.2224, 0.4059, 0.3846]], "relaxed_in": "r²SCAN", "starting_structure": "a measured one from the Crystallography Open Database"}, "notes_on_the_results": {"notes": ["Cohesive energy by diffusion Monte Carlo: 6.28 ± 0.08 eV per atom, from free atoms with the same pseudopotentials, without zero-point motion.", "r²SCAN itself gives 6.27 eV per atom, so the correction by diffusion Monte Carlo is 0.01 ± 0.08.", "The walks were in supercells of 30 and 90 atoms at a time step of 0.025 Ha⁻¹, and in the smaller at 0.05 too. Their cohesive energies were first corrected in LDA, by −0.001 and +0.000 eV per atom for their k-points, and by −0.219 and −0.073 for their size, after Kwee, Zhang and Krakauer (2008). The extrapolation to an endless crystal then changes the larger's by +0.027, and that to no time step by −0.073. The walks' statistics alone give an error of 0.034."], "on_the_method": {"uncertainty_of_the_calculation": {"cohesive energy": "0.08 eV per atom"}}}, "run_times": {"this_calculation": ["Quantum ESPRESSO, LDA ground states without and with the KZK finite-size correction (30 atoms, 32 k-points, 420 Ry cutoff): 30 min on 32 vCPUs (Intel Xeon)."]}}